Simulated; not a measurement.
{"formula": "La4As2PS", "space_group": "P2/m", "property": "relaxed structure and formation energy", "method": {"name": "r²SCAN+rVV10", "program": "dft", "known_error": "On compounds with a large volume per atom in our tests, it missed measured formation enthalpies by 0.06 eV per atom and volumes by 1.7% on average. Its competing phases and elements may have used one too. Put on one zero, their energies agreed within 0.13 meV per atom in nine of ten, but about one magnetic run in fifty ended in another state."}, "notes": ["A learned potential took the relaxation's first steps, and DFT finished it. No distortion of lower symmetry was looked for, except any that an order of spins or orbitals brings, so the crystal may be unstable against one.", "The hull is built from a list of measured and predicted phases of these elements, in the same method. Most of those were relaxed by a learned potential and then loosely by DFT, which in a few left the potential's cell as it was.", "The states at the Fermi level are averaged over about 0.1 eV.", "A label such as La1 counts that element's sites, in the structure's order.", "Our list of phases has no other structure of this formula, so none was compared."], "structure": {"cell": {"a": 7.421, "b": 4.295, "c": 7.433, "beta": 109.5}, "sites": [["La", "2m", 0.2541, 0, 0.7534], ["La", "2n", 0.252, 0.5, 0.2478], ["As", "1a", 0, 0, 0], ["As", "1f", 0, 0.5, 0.5], ["P", "1e", 0.5, 0.5, 0], ["S", "1g", 0.5, 0, 0.5]], "relaxed_in": "r²SCAN+rVV10", "before_relaxation": {"source": "a calculated one from the Alexandria database", "space_group": "P2/m", "cell": {"a": 7.436, "b": 4.304, "c": 7.447, "beta": 109.45}, "sites": [["La", "2m", 0.2549, 0, 0.7539], ["La", "2n", 0.2528, 0.5, 0.2481], ["As", "1a", 0, 0, 0], ["As", "1f", 0, 0.5, 0.5], ["P", "1e", 0.5, 0.5, 0], ["S", "1g", 0.5, 0, 0.5]]}}, "values": {"formation_energy_eV_per_atom": -2.022, "energy_above_hull_meV_per_atom": 7, "cohesive_energy_eV_per_atom": 5.73, "band_gap_eV": 0.0, "states_at_fermi_level_per_eV_per_atom": 0.25, "unenhanced_sommerfeld_coefficient_mJ_per_K2_per_mol_of_atoms": 0.59, "density_g_per_cm3": 5.71, "volume_Å3_per_atom": 27.91, "magnetic_order": "none", "dimensions_of_bonding": 3, "is_polar": false, "nearest_neighbours_Å": {"La–P": 3.01, "La–As": 3.03, "La–S": 3.03}, "neighbours": {"La1": "2 P at 3.01 Å, 1 S at 3.03 Å and 3 As (1 at 3.04 and 2 at 3.06 Å) [LaP₂SAs₃ octahedron]", "La2": "1 P at 3.01 Å, 3 As (2 at 3.03 and 1 at 3.06 Å) and 2 S at 3.03 Å [LaPAs₃S₂ octahedron]", "As1": "6 La (4 at 3.03 and 2 at 3.04 Å)", "As2": "6 La at 3.06 Å", "P": "6 La at 3.01 Å", "S": "6 La at 3.03 Å"}, "lowest_mixture_of_other_formulas": [{"formula": "La6As5S", "space_group": "C2/m", "share_of_atoms": 0.5, "formation_energy_eV_per_atom": -1.968, "structure_is_from": "Alexandria"}, {"formula": "La3P2S", "space_group": "Immm", "share_of_atoms": 0.375, "formation_energy_eV_per_atom": -2.094, "structure_is_from": "Alexandria"}, {"formula": "La3As2S", "space_group": "Immm", "share_of_atoms": 0.125, "formation_energy_eV_per_atom": -2.078, "structure_is_from": "Alexandria"}], "energy_above_that_mixture_meV_per_atom": 7}, "notes_on_the_results": {"notes": ["Through its 3 As, 2 P and 1 S, La1 shares edges with 12 La, and corners with 6 La (La–P/S/As–La 180°). Through its 3 As, 1 P and 2 S, La2 shares edges with 12 La, and corners with 6 La (La–P/As/S–La 180°).", "The formation energy is relative to double hcp La, grey As, black P (measured enthalpies usually start from red P or else from white P, which lies higher) and orthorhombic S₈.", "No lower state came from starting with parallel spins."]}, "run_times": {"relaxation_and_ground_state": ["The learned potential PET-MAD, first guess at the structure, which DFT may not use (8 atoms): 12 s on 4 vCPUs (AMD EPYC).", "r²SCAN+rVV10 single point, 2 runs (8 atoms): 12 s (128 k-points, light settings) and 14 s (48 k-points, spin-polarised) on 4 vCPUs (AMD EPYC).", "r²SCAN+rVV10 single point, 3 runs (8 atoms): from 8 s (128 k-points, spin-polarised, light settings) to 10 s (384 k-points) on 16 vCPUs (AMD EPYC), summing to 27 s.", "r²SCAN+rVV10 relaxation (8 atoms, 168 k-points, 4 steps): 13 s on 16 vCPUs (AMD EPYC).", "r²SCAN+rVV10 single point with band energies (8 atoms, 224 k-points, bands at 311 k-points): 21 s on 16 vCPUs (AMD EPYC).", "Together these used 19 vCPU-minutes."]}}